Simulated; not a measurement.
{"series": "Pd on C's site in 4H-SiC, at each charge, as a scatterer of heat", "what_changes": "the charge", "about": "These values are gathered from the members' own records, and the series may have further members that aren't given here. A pair of members is compared in the methods that have both. The methods disagree on it if two put it in opposite orders, each by more than any stated margin, and it's otherwise too close to tell if one is within that margin. Signs are counted likewise. A percentage is null where the mean size is within the margin. Agreement between methods doesn't show that they're right.", "quantities": [{"quantity": "the thermal resistivity that 1e20 defects per cm³ add at 300 K, in m K/kW", "methods_and_checks": ["Each value is from VASP's force constants in that method, our T-matrix for one defect, and phono3py's Boltzmann equation, with our own sum over the three lowest branches. HSE06 and PBEsol take part of their force constants from r²SCAN, so the three aren't independent. Scattering by free carriers is left out, and for dopants that give them the measured added resistivity is typically four times r²SCAN's. For other impurities r²SCAN's is typically off by a factor of 1.6, either way. Both missed our pass mark of 1.5. Defects nearly always lower the conductivity, so the tally of signs says little here."], "members": [{"member": "a charge of +2", "note": "It's at 2b (0.3333, 0.6667, 0.4381).", "r²SCAN": 4.13, "HSE06": 3.98, "PBEsol": 4.29}, {"member": "a charge of 0", "note": "It's at 2b (0.3333, 0.6667, 0.4381).", "r²SCAN": 5.48, "HSE06": 5.5, "PBEsol": 6.1}], "agreement": {"all methods": {"on_each_member's_sign": {"agree": 2, "disagree": 0}, "on_each_pair's_order": {"agree": 1, "disagree": 0}}, "HSE06 against r²SCAN": {"on_each_member's_sign": {"agree": 2, "disagree": 0}, "on_each_pair's_order": {"agree": 1, "disagree": 0}, "mean_difference": -0.065, "mean_absolute_difference_as_percent_of_the_mean_size": 1.8, "mean_absolute_difference_in_changes_between_members_as_percent_of_their_mean_size": 12.6}, "PBEsol against r²SCAN": {"on_each_member's_sign": {"agree": 2, "disagree": 0}, "on_each_pair's_order": {"agree": 1, "disagree": 0}, "mean_difference": 0.39, "mean_absolute_difference_as_percent_of_the_mean_size": 8.1, "mean_absolute_difference_in_changes_between_members_as_percent_of_their_mean_size": 34.1}}}, {"quantity": "the fall in the conductivity, as a mean over directions, at 300 K with 1e20 defects per cm³, in per cent", "methods_and_checks": ["Each value is from VASP's force constants in that method, our T-matrix for one defect, and phono3py's Boltzmann equation, with our own sum over the three lowest branches. HSE06 and PBEsol take part of their force constants from r²SCAN, so the three aren't independent. Scattering by free carriers is left out, and for dopants that give them the measured added resistivity is typically four times r²SCAN's. For other impurities r²SCAN's is typically off by a factor of 1.6, either way. Both missed our pass mark of 1.5. Defects nearly always lower the conductivity, so the tally of signs says little here."], "members": [{"member": "a charge of +2", "note": "It's at 2b (0.3333, 0.6667, 0.4381).", "r²SCAN": 63.0, "HSE06": 64.4, "PBEsol": 64.0}, {"member": "a charge of 0", "note": "It's at 2b (0.3333, 0.6667, 0.4381).", "r²SCAN": 69.3, "HSE06": 71.4, "PBEsol": 71.7}], "agreement": {"margin": 1.0, "all methods": {"on_each_member's_sign": {"agree": 2, "disagree": 0}, "on_each_pair's_order": {"agree": 1, "disagree": 0}}, "HSE06 against r²SCAN": {"on_each_member's_sign": {"agree": 2, "disagree": 0}, "on_each_pair's_order": {"agree": 1, "disagree": 0}, "mean_difference": 1.75, "mean_absolute_difference_as_percent_of_the_mean_size": 2.6, "mean_absolute_difference_in_changes_between_members_as_percent_of_their_mean_size": 11.1}, "PBEsol against r²SCAN": {"on_each_member's_sign": {"agree": 2, "disagree": 0}, "on_each_pair's_order": {"agree": 1, "disagree": 0}, "mean_difference": 1.7, "mean_absolute_difference_as_percent_of_the_mean_size": 2.6, "mean_absolute_difference_in_changes_between_members_as_percent_of_their_mean_size": 22.2}}}, {"quantity": "the guest's mean stiffness against being moved alone, as a change in per cent from that of the atom that it replaces", "methods_and_checks": ["Each value is from VASP's force constants in that method, our T-matrix for one defect, and phono3py's Boltzmann equation, with our own sum over the three lowest branches. HSE06 and PBEsol take part of their force constants from r²SCAN, so the three aren't independent. Scattering by free carriers is left out, and for dopants that give them the measured added resistivity is typically four times r²SCAN's. For other impurities r²SCAN's is typically off by a factor of 1.6, either way. Both missed our pass mark of 1.5."], "members": [{"member": "a charge of +2", "note": "It's at 2b (0.3333, 0.6667, 0.4381).", "r²SCAN": -29.0, "HSE06": -35.0, "PBEsol": -30.0}, {"member": "a charge of 0", "note": "It's at 2b (0.3333, 0.6667, 0.4381).", "r²SCAN": -30.0, "HSE06": -33.0, "PBEsol": -30.0}], "agreement": {"margin": 2.0, "all methods": {"on_each_member's_sign": {"agree": 2, "disagree": 0}, "on_each_pair's_order": {"agree": 0, "disagree": 0, "too_close_to_tell": 1}}, "HSE06 against r²SCAN": {"on_each_member's_sign": {"agree": 2, "disagree": 0}, "on_each_pair's_order": {"agree": 0, "disagree": 0, "too_close_to_tell": 1}, "mean_difference": -4.5, "mean_absolute_difference_as_percent_of_the_mean_size": 15.3, "mean_absolute_difference_in_changes_between_members_as_percent_of_their_mean_size": null}, "PBEsol against r²SCAN": {"on_each_member's_sign": {"agree": 2, "disagree": 0}, "on_each_pair's_order": {"agree": 0, "disagree": 0, "too_close_to_tell": 1}, "mean_difference": -0.5, "mean_absolute_difference_as_percent_of_the_mean_size": 1.7, "mean_absolute_difference_in_changes_between_members_as_percent_of_their_mean_size": null}}}]}